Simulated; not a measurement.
{"formula": "C4H13GaN2", "space_group": "P-1", "property": "effective masses", "method": {"name": "r²SCAN+rVV10 without spin–orbit coupling or phonons, as the bare bands' conductivity masses, averaged over each edge's carriers at 300 K", "program": "The DFT code and BoltzTraP2 26.3.1"}, "notes": ["A carrier's mass is the harmonic mean over directions.", "The distance to the next band is the least at one k-point, among the states within 0.1 eV of the edge.", "Values are capped at 50 mₑ. A heavier mass is only rough, and the interpolation's noise can make it far too light.", "The remaining notes are on the crystal's structure and ground state.", "Another structure of this formula may hold other molecules, as an isomer does, and then isn't a form of the same compound.", "In a crystal of molecules, the gap in r²SCAN+rVV10 was typically 35 to 45% narrower than by G₀W₀ in our tests."], "caution": "Some of these results are doubtful; see the notes after them.", "structure": {"cell": {"a": 6.48, "b": 7.774, "c": 8.055, "alpha": 113.5, "beta": 95.97, "gamma": 105.91}, "sites": [["N", "2i", 0.1262, 0.0295, 0.3298], ["N", "2i", 0.1514, 0.0366, 0.1568], ["H", "2i", 0.099, 0.7292, 0.2356], ["H", "2i", 0.1544, 0.6466, 0.6287], ["H", "2i", 0.2005, 0.4924, 0.9993], ["H", "2i", 0.1966, 0.3384, 0.4746], ["H", "2i", 0.1939, 0.8791, 0.4802], ["H", "2i", 0.2393, 0.2186, 0.6152], ["H", "2i", 0.3177, 0.0811, 0.1616], ["H", "2i", 0.3293, 0.695, 0.8374], ["H", "2i", 0.3176, 0.895, 0.7864], ["H", "2i", 0.3364, 0.3169, 0.9559], ["H", "2i", 0.3753, 0.4983, 0.1857], ["H", "2i", 0.3761, 0.9003, 0.3318], ["H", "2i", 0.4335, 0.2651, 0.4822], ["Ga", "2i", 0.0115, 0.2089, 0.0871], ["C", "2i", 0.2195, 0.7506, 0.7766], ["C", "2i", 0.2037, 0.8761, 0.3447], ["C", "2i", 0.2528, 0.3988, 0.0534], ["C", "2i", 0.2566, 0.2236, 0.4838]], "relaxed_in": "r²SCAN+rVV10", "starting_structure": "a measured one from the Crystallography Open Database"}, "values": {"electron_mass_mₑ": 0.71, "electron_masses_by_direction_mₑ": {"at 18° from [110]": 0.65, "at 18° from the normal to the ab plane": 0.72, "at 22° from [1−1−1]": 0.78}, "electron_density_of_states_mass_mₑ": 0.7, "effective_density_of_conduction_states_at_300_K_per_cm3": 1.5e+19, "conduction_bottom_at": "Γ", "distance_to_the_next_conduction_band_eV": 1.1, "hole_mass_mₑ": 4.7, "hole_masses_by_direction_mₑ": {"at 12° from [101]": 2.0, "along [10−1]": 6.8, "normal to the ac plane": "over 50"}, "hole_density_of_states_mass_mₑ": 6.6, "effective_density_of_valence_states_at_300_K_per_cm3": 4.3e+20, "valence_top_at": "Γ", "distance_to_the_next_valence_band_eV": 0.14}, "ground_state": {"method": "r²SCAN+rVV10", "program": "dft", "energy_above_hull_meV_per_atom": 174, "magnetic_order": "none"}, "notes_on_the_results": {"notes": ["Holes, whose edge lies at Γ: 2.03 mₑ at 12° from [101], 6.82 along [10−1] and 270 normal to the ac plane, with a harmonic mean of 4.67. Their density-of-states mass, with all bands and valleys, is 6.64 mₑ. At the edge's own wavevector, the next band lies 0.34 eV lower. Among the states within 0.1 eV of the edge, that vertical distance falls to about 0.14 eV.", "The remaining notes are on the crystal's structure and ground state.", "Its volume ends 10% smaller than in the measured structure from which it began. The calculation leaves out thermal and zero-point expansion.", "Another structure of this formula, one from the Materials Project in space group P-1 too but with its atoms arranged differently, lies 15 meV per atom below the crystal."], "on_the_method": {"known_error": "We have no test on crystals of molecules or on bands as narrow as its holes', whose masses depend strongly on the functional, and whose real carriers often hop as small polarons."}}, "run_times": {"this_property": ["r²SCAN+rVV10 single point with band energies, 5 runs (40 atoms, 36 k-points): from 13 s (bands at 88 k-points) to 29 s (bands at 320 k-points) on 16 vCPUs (Intel Xeon), summing to 94 s.", "BoltzTraP2, band interpolation and Boltzmann transport (40 atoms, 3 bands, 578 irreducible k-points): 7 s on 4 vCPUs (AMD EPYC).", "Together these used 26 vCPU-minutes."]}}